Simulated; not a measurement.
{"formula": "BaWO4", "space_group": "P2_1/c", "property": "point defect", "of": {"defect": "Pm on Ba's site", "site": ["Ba", "4e", 0.4969, 0.5633, 0.8536]}, "method": {"name": "HSE06 supercell at one k-point, with the atoms held where r²SCAN left them after a search in PBEsol, and corrected for its size, with the 4f electrons of Pm held in the core, as many as Pm³⁺ has", "program": "VASP 6.6.1, with our DFT code for the band gap and the permittivities, and pydefect 0.10.1 for the correction", "known_error": "This sort of defect wasn't checked systematically, but donors' levels deeper than 0.1 eV were 0.3 eV from measured ones on average, and anion vacancies' 0.5 eV; any level at which the 4f shell of Pm gains or loses an electron is missing, and so is any charge that needs one."}, "notes": ["Charges from +1 to −1 were calculated, in a supercell of 96 atoms whose images lie 10.4 Å apart. There, at one mean-value k-point, away from Γ, VASP relaxed eleven defect structures with PBEsol, and then, with r²SCAN, the best at each charge that the defect held. A relaxation stops, often at its first step in the second functional, once it is predicted to gain under 4 meV more in the first or 8 meV in the second, and that gain is counted. One that runs out of steps may have up to 50 meV left. The size correction (after Kumagai and Oba) uses a static permittivity of 13.5 to 18.4 by axis. Of two sites it is on the one that is lowest at a charge of +1, by 0.33 eV in PBEsol. Its other charges were started only there, and on another site its levels may differ.", "Only the nearest neighbours are listed, so longer bonds may be left out.", "In such a compound of W, HSE06's gap may be too wide as well as too narrow, and the levels' depths err with it.", "The remaining notes are on the crystal's structure and ground state.", "A real form can lie above another if it is made at high pressure or temperature. DFT can also misrank two forms, as r²SCAN puts rutile above anatase, and hcp Co above bcc.", "In a wide-gap oxide of Ti, V, Nb, Ta, Mo or W, the gap in r²SCAN is typically 0 to 15% below the measured edge of absorption, by our tests."], "caution": "Some of these results are doubtful; see the notes after them.", "structure": {"cell": {"a": 7.513, "b": 7.168, "c": 14.758, "beta": 116.23}, "sites": [["Ba", "4e", -0.0002, 0.1539, 0.1574], ["Ba", "4e", 0.4969, 0.5633, 0.8536], ["W", "4e", 0.0112, 0.1563, 0.4186], ["W", "4e", 0.4269, 0.5546, 0.5838], ["O", "4e", 0.1237, 0.0736, 0.5746], ["O", "4e", 0.1437, 0.7515, 0.7056], ["O", "4e", 0.1606, 0.1358, 0.974], ["O", "4e", 0.1779, 0.0232, 0.3875], ["O", "4e", 0.2235, 0.7264, 0.5465], ["O", "4e", 0.3797, 0.0856, 0.1718], ["O", "4e", 0.374, 0.1885, 0.83], ["O", "4e", 0.4223, 0.635, 0.4464]], "relaxed_in": "r²SCAN", "starting_structure": "a calculated one from the Materials Project"}, "values": {"host_band_gap_eV": 5.13, "stable_charges": [1, 0], "further_charges_may_be_stable": true, "transition_levels": [{"charges": "+1/0", "above_valence_band_eV": 4.37, "below_conduction_band_eV": 0.77}]}, "ground_state": {"method": "r²SCAN", "program": "our DFT code", "energy_above_hull_meV_per_atom": 35, "magnetic_order": "none"}, "notes_on_the_results": {"notes": ["VASP then ran HSE06 on two of the defect's structures and on the perfect cell, with the atoms held. Those are the states that were stable in r²SCAN or might become so, and the hybrid hasn't tested any other charge. The valence-band top is the perfect cell's highest level, moved by r²SCAN's step from its k-point to the true top, and the gap of 5.1 eV is HSE06's by our DFT code. These values leave out spin–orbit coupling, which narrows the ground state's gap by 0.06 eV.", "As the Fermi level rises through the gap, the defect's charge goes from +1 to 0. (+1/0) lies 4.37 eV above the valence-band top and 0.77 eV below the conduction-band bottom. No negative state was found to be stable in the gap (but no starting structure put a second electron into the first one's distortion).", "Counting from the valence-band top, the study from r²SCAN's energies, in the same gap, has (+1/0) at 4.09 eV. That study's energy at a charge of 0 isn't plain r²SCAN's, whose self-interaction tends to spread a carrier. The trapped electron's energy is taken from its orbital, as calculated in the same structure without that carrier.", "At a charge of +1, it has 7 O at 2.40 to 2.55 Å, where Ba had 8 O at 2.57 to 3.11 Å (of which 1 O is now 3.76 Å away), and lies 0.3 Å off the site. At a charge of 0, with one unpaired electron and 78% of the atoms' spin on one W, it has 7 O at 2.31 to 2.65 Å, where Ba had 8 O at 2.57 to 3.11 Å (of which 1 O is now 3.79 Å away), and lies 0.3 Å off the site.", "With self-interaction taken out, the study in r²SCAN traps an electron 1.04 eV from the conduction-band bottom, at a charge of 0. Methods can differ by half an eV or more on such a carrier, even on one structure.", "The 4f electrons of Pm are held in the core, so any band edge, level or trapping that they would bring is left out. At a charge of −1 the extra electrons spread widely from each of the search's usual starting structures that settled in PBEsol, whose conduction band lies too low. A DX centre isn't ruled out.", "The remaining notes are on the crystal's structure and ground state.", "The crystal lies 35 meV per atom above another structure of this formula, one from the Materials Project in space group I4_1/a."]}, "run_times": {"this_property": ["Our DFT code, r²SCAN single point (48 atoms, 18 k-points): 12 s on 16 vCPUs (AMD EPYC).", "Our DFT code, HSE06 single point with band energies (48 atoms, 8 k-points, bands at 1 k-point): 2.3 min on 32 vCPUs (AMD EPYC).", "Our DFT code, r²SCAN single point with band energies (48 atoms, 32 k-points, bands at 4 k-points): 16 s on 16 vCPUs (AMD EPYC).", "Our DFT code, r²SCAN DFPT Γ-point phonons, permittivity and Born charges with their ground state (48 atoms, 18 k-points, further k-points of its own for the field's response): 4.6 min on 16 vCPUs (AMD EPYC).", "pydefect, finite-size charge corrections, 20 runs: 2 to 5 s each on 4 vCPUs, summing to 58 s.", "Its runs, timed or not, include those on the perfect crystal, and the semilocal search for the defect's structures."]}}